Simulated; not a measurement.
{"material": "amorphous P₀.₆Sc₀.₄O₂.₁ on GaN", "family": "amorphous insulators on GaN and silicon carbide", "design": {"channel": "GaN", "host": "P", "guest": "Sc", "share": 0.4, "nitrogen": 0}, "what": "one cell of amorphous P₀.₆Sc₀.₄O₂.₁", "formula": "Sc14O76P22", "method": "Quenched from the melt with the learned potential PET-MAD, which also gave the vibrations, and relaxed with its cell in r²SCAN (our DFT code). The gap with vibrations is from one snapshot, so its difference from the gap at rest is noisy. A gap is at Γ. It passes over one filled level for every 20 anions, and up to as many empty ones that are spread over fewer than ten atoms. The optical permittivity is from r²SCAN in VASP.", "check_against_measurements": {"summary": "Barriers for holes were compared with 18 photoemission values from three groups, mostly of simple oxides on GaN. A change of insulator within one group's values was 0.63 eV off, against 1.03 eV for predicting no change, but among the metal oxides alone it was hardly better than predicting no change. Barriers for electrons failed the same check (1.6 eV off, no better than no change), and oxynitrides, the interface's own dipole and the other properties are unchecked.", "properties": {"barrier for holes": {"bar": "missed, with an error in a change of 0.63 eV, where 0.5 was allowed and predicting no change gives 1.03", "least_change_taken_as_resolved": "0.65 eV"}}, "failed": {"barrier for electrons": "an error in a change of 1.63 eV, against a bar of 0.50 and 1.60 for predicting no change"}}, "known_limit": "Against 12 measured cases on GaN and SiC, ten of this method's conduction edges were within about 0.8 eV, as often high as low. MgO's was about 3 eV too low, and that of an oxide of Al and Ti 1.5 eV too high. So a change in the barrier for electrons between insulators was no better than predicting none.", "caveats": ["By our own rule, a cell is partly crystallised if its cations' strongest Bragg peak is over half a perfect crystal's. Glassy ones have 0.15 to 0.4 of it, and some lie between.", "The hybrid's gaps of these glasses can miss those of real films by about 2 eV either way. Silica's is 9.9 eV against a measured 8.9 (Afanas'ev and Stesmans, 2000), and MgO's barriers on GaN are 2.3 eV for holes and 0.1 for electrons, against a measured 1.2 and 2.8 (Supardan and colleagues, 2019)."], "quench_ps": 14.1, "partly_crystallised": false, "density_g_cm3": 2.46, "optical_permittivity_zz": 2.483, "gap_ev": {"r2scan": 5.088, "hse06": 6.551, "dielectric_dependent_pbe0": 9.118, "dielectric_dependent_pbe0_with_vibrations": 8.85}, "cations": {"P": {"anions_around": 4.0, "median_bond_angstrom": 1.525}, "Sc": {"anions_around": 5.357, "median_bond_angstrom": 2.056}}, "largest_force_left_ev_angstrom": 0.055, "structure_from_learned_potential": {"lattice_angstrom": [[11.946, 0.0, 0.0], [0.0, 11.946, 0.0], [0.0, 0.0, 11.946]], "sites_fractional": [["O", 0.9822, 0.9059, 0.5422], ["O", 0.0355, 0.5612, 0.6108], ["O", 0.5934, 0.9574, 0.9619], ["P", 0.7516, 0.3065, 0.7677], ["O", 0.7745, 0.1346, 0.5378], ["Sc", 0.2787, 0.3799, 0.4078], ["P", 0.4452, 0.4885, 0.8198], ["O", 0.7959, 0.8208, 0.3724], ["O", 0.7896, 0.451, 0.312], ["O", 0.3259, 0.5096, 0.8569], ["O", 0.0217, 0.7591, 0.3434], ["O", 0.2556, 0.2954, 0.5571], ["O", 0.1083, 0.6677, 0.829], ["O", 0.6853, 0.5916, 0.8288], ["O", 0.7781, 0.6194, 0.5711], ["Sc", 0.6903, 0.4684, 0.9686], ["P", 0.4886, 0.9999, 0.0334], ["Sc", 0.2807, 0.9549, 0.5829], ["O", 0.4402, 0.0954, 0.9661], ["Sc", 0.4524, 0.5711, 0.3645], ["O", 0.2977, 0.947, 0.8596], ["P", 0.48, 0.0943, 0.6082], ["P", 0.2542, 0.1085, 0.3555], ["P", 0.3192, 0.852, 0.9386], ["O", 0.0007, 0.8276, 0.7365], ["O", 0.7205, 0.3254, 0.8892], ["O", 0.9065, 0.6432, 0.7689], ["O", 0.7697, 0.6272, 0.2005], ["P", 0.0933, 0.0359, 0.185], ["O", 0.182, 0.9704, 0.1254], ["O", 0.8582, 0.4135, 0.5078], ["O", 0.7803, 0.1793, 0.7553], ["P", 0.2836, 0.6046, 0.2039], ["O", 0.822, 0.2554, 0.3721], ["O", 0.0832, 0.2658, 0.6737], ["O", 0.6705, 0.4505, 0.1362], ["Sc", 0.8834, 0.5126, 0.65], ["O", 0.7099, 0.9102, 0.5419], ["P", 0.5988, 0.6698, 0.7881], ["O", 0.0205, 0.5522, 0.2741], ["O", 0.585, 0.7776, 0.862], ["P", 0.301, 0.7348, 0.5535], ["O", 0.0558, 0.1385, 0.108], ["O", 0.2695, 0.2646, 0.768], ["O", 0.4294, 0.4244, 0.4431], ["Sc", 0.8501, 0.6796, 0.061], ["P", 0.016, 0.9353, 0.6605], ["P", 0.779, 0.3734, 0.4184], ["P", 0.7053, 0.5233, 0.2346], ["O", 0.1913, 0.4457, 0.686], ["O", 0.9345, 0.0268, 0.7045], ["O", 0.6266, 0.7221, 0.6711], ["Sc", 0.5177, 0.0329, 0.3298], ["O", 0.4039, 0.8966, 0.0337], ["P", 0.7746, 0.1347, 0.4104], ["Sc", 0.7416, 0.0259, 0.6668], ["O", 0.1874, 0.685, 0.2499], ["O", 0.1857, 0.1351, 0.9422], ["O", 0.5799, 0.0578, 0.6788], ["O", 0.3936, 0.6644, 0.2229], ["O", 0.1307, 0.0843, 0.2984], ["O", 0.4837, 0.6148, 0.7741], ["O", 0.0094, 0.7181, 0.1403], ["O", 0.1834, 0.4996, 0.4789], ["Sc", 0.0635, 0.8566, 0.0519], ["P", 0.9927, 0.7202, 0.8176], ["O", 0.4515, 0.4172, 0.7168], ["O", 0.2294, 0.6425, 0.6258], ["O", 0.1358, 0.9745, 0.6739], ["O", 0.9952, 0.956, 0.2044], ["O", 0.858, 0.0519, 0.3637], ["O", 0.7388, 0.8087, 0.0014], ["O", 0.2207, 0.8155, 0.4956], ["P", 0.6566, 0.6469, 0.5631], ["O", 0.5211, 0.4623, 0.9165], ["Sc", 0.5363, 0.377, 0.5697], ["O", 0.8715, 0.3598, 0.7445], ["O", 0.5996, 0.8937, 0.3558], ["O", 0.3669, 0.7455, 0.8908], ["O", 0.6314, 0.7304, 0.4664], ["O", 0.6062, 0.5534, 0.3073], ["O", 0.9603, 0.7684, 0.9333], ["O", 0.8299, 0.5466, 0.9893], ["Sc", 0.9414, 0.9002, 0.3769], ["O", 0.2283, 0.0726, 0.4734], ["O", 0.7355, 0.9192, 0.815], ["P", 0.1573, 0.5364, 0.5947], ["O", 0.988, 0.1951, 0.9141], ["Sc", 0.3197, 0.1175, 0.8444], ["O", 0.2122, 0.8048, 0.9952], ["O", 0.6592, 0.3585, 0.4504], ["O", 0.4579, 0.0188, 0.5051], ["O", 0.3464, 0.0416, 0.3008], ["O", 0.4892, 0.2149, 0.5728], ["P", 0.052, 0.6692, 0.2583], ["P", 0.6752, 0.8664, 0.9108], ["Sc", 0.2429, 0.6325, 0.9261], ["P", 0.2037, 0.3102, 0.6701], ["O", 0.2519, 0.5778, 0.0835], ["P", 0.6887, 0.8483, 0.4334], ["O", 0.6566, 0.123, 0.3613], ["O", 0.5243, 0.0229, 0.1503], ["O", 0.2689, 0.2315, 0.3325], ["O", 0.6717, 0.3537, 0.6836], ["O", 0.5747, 0.5543, 0.5527], ["O", 0.3738, 0.0724, 0.6834], ["P", 0.0653, 0.1139, 0.9735], ["O", 0.026, 0.994, 0.9578], ["O", 0.2953, 0.4992, 0.2782], ["Sc", 0.9549, 0.1983, 0.7513], ["O", 0.3609, 0.8075, 0.6393], ["O", 0.3759, 0.67, 0.476]]}, "structure_after_r2scan": {"lattice_angstrom": [[12.068, -0.09, -0.509], [-0.09, 11.903, 0.469], [-0.509, 0.469, 11.915]], "sites_fractional": [["O", 0.9851, 0.9051, 0.5294], ["O", 0.0516, 0.5711, 0.5975], ["O", 0.6029, 0.9602, 0.9749], ["P", 0.7601, 0.2959, 0.7842], ["O", 0.7898, 0.1543, 0.5531], ["Sc", 0.2813, 0.3819, 0.4114], ["P", 0.4589, 0.4802, 0.8267], ["O", 0.7827, 0.8269, 0.3877], ["O", 0.7756, 0.4763, 0.3252], ["O", 0.3492, 0.5045, 0.8737], ["O", 0.0125, 0.7838, 0.33], ["O", 0.246, 0.2907, 0.5554], ["O", 0.123, 0.6697, 0.8242], ["O", 0.6953, 0.6105, 0.9058], ["O", 0.7837, 0.6042, 0.5797], ["Sc", 0.7074, 0.4372, 0.9957], ["P", 0.5012, 0.0029, 0.0375], ["Sc", 0.2695, 0.9571, 0.5656], ["O", 0.4481, 0.0958, 0.9588], ["Sc", 0.4427, 0.5862, 0.359], ["O", 0.3306, 0.9307, 0.8481], ["P", 0.4678, 0.1004, 0.6005], ["P", 0.2571, 0.1166, 0.3247], ["P", 0.341, 0.8438, 0.9459], ["O", 0.9898, 0.8126, 0.723], ["O", 0.7549, 0.3097, 0.9081], ["O", 0.9249, 0.6122, 0.7664], ["O", 0.7442, 0.6353, 0.1791], ["P", 0.0728, 0.0447, 0.1703], ["O", 0.1302, 0.9398, 0.1437], ["O", 0.8707, 0.4052, 0.5084], ["O", 0.7826, 0.17, 0.7666], ["P", 0.2577, 0.6148, 0.2017], ["O", 0.7967, 0.2705, 0.37], ["O", 0.0673, 0.2849, 0.645], ["O", 0.6492, 0.4473, 0.1513], ["Sc", 0.9084, 0.5008, 0.6416], ["O", 0.715, 0.9172, 0.554], ["P", 0.6161, 0.6732, 0.8215], ["O", 0.0001, 0.5705, 0.2991], ["O", 0.5917, 0.7916, 0.8624], ["P", 0.3109, 0.7399, 0.5459], ["O", 0.0368, 0.1177, 0.0563], ["O", 0.2488, 0.2491, 0.766], ["O", 0.4291, 0.4396, 0.4486], ["Sc", 0.843, 0.6576, 0.047], ["P", 0.0142, 0.9279, 0.6508], ["P", 0.7724, 0.3846, 0.4258], ["P", 0.6846, 0.5355, 0.233], ["O", 0.2012, 0.4423, 0.6816], ["O", 0.9348, 0.0161, 0.6864], ["O", 0.669, 0.7034, 0.7067], ["Sc", 0.511, 0.0405, 0.3318], ["O", 0.42, 0.8958, 0.0446], ["P", 0.7635, 0.1481, 0.4247], ["Sc", 0.7324, 0.0288, 0.6747], ["O", 0.167, 0.6927, 0.2436], ["O", 0.1959, 0.0879, 0.9373], ["O", 0.572, 0.0558, 0.6701], ["O", 0.367, 0.6787, 0.214], ["O", 0.1564, 0.1286, 0.2273], ["O", 0.5064, 0.6122, 0.7926], ["O", 0.9852, 0.7244, 0.1368], ["O", 0.1923, 0.5063, 0.4734], ["Sc", 0.0744, 0.8296, 0.0312], ["P", 0.0009, 0.7031, 0.809], ["O", 0.4437, 0.4258, 0.7176], ["O", 0.2507, 0.6394, 0.6222], ["O", 0.1361, 0.9622, 0.6699], ["O", 0.9749, 0.0217, 0.2365], ["O", 0.8332, 0.0628, 0.3792], ["O", 0.754, 0.8153, 0.0101], ["O", 0.2207, 0.8148, 0.4836], ["P", 0.6681, 0.6408, 0.5908], ["O", 0.5445, 0.4315, 0.9141], ["Sc", 0.5371, 0.3835, 0.5841], ["O", 0.87, 0.3522, 0.7397], ["O", 0.5869, 0.8979, 0.3736], ["O", 0.3884, 0.7321, 0.9218], ["O", 0.6328, 0.735, 0.4977], ["O", 0.5901, 0.5706, 0.2986], ["O", 0.9645, 0.7373, 0.9216], ["O", 0.8484, 0.5041, 0.031], ["Sc", 0.9248, 0.9153, 0.3698], ["O", 0.2092, 0.0571, 0.4273], ["O", 0.7357, 0.9391, 0.8277], ["P", 0.17, 0.5407, 0.5861], ["O", 0.014, 0.1674, 0.8504], ["Sc", 0.3196, 0.1024, 0.8345], ["O", 0.2295, 0.8087, 0.9916], ["O", 0.6613, 0.3763, 0.4713], ["O", 0.439, 0.0343, 0.4951], ["O", 0.3478, 0.0519, 0.2781], ["O", 0.4787, 0.2251, 0.571], ["P", 0.0328, 0.6849, 0.2621], ["P", 0.681, 0.8778, 0.9218], ["Sc", 0.2586, 0.6232, 0.9257], ["P", 0.1924, 0.3092, 0.6612], ["O", 0.2177, 0.5864, 0.0821], ["P", 0.6848, 0.853, 0.4509], ["O", 0.6393, 0.1338, 0.3922], ["O", 0.5387, 0.0296, 0.1542], ["O", 0.291, 0.2378, 0.336], ["O", 0.6617, 0.3431, 0.7114], ["O", 0.5782, 0.5557, 0.5868], ["O", 0.3649, 0.0733, 0.6706], ["P", 0.0702, 0.0828, 0.9356], ["O", 0.0259, 0.9629, 0.9271], ["O", 0.2795, 0.5068, 0.2787], ["Sc", 0.9384, 0.1946, 0.6966], ["O", 0.37, 0.8152, 0.6295], ["O", 0.383, 0.6829, 0.4709]]}, "run_times": ["r²SCAN and HSE06 on the channel's crystal in our DFT code (4 atoms): 11 s on 16 vCPUs (Intel Xeon).", "melt, quench and vibrations of the glass with PET-MAD, 6 runs (112 atoms): 1,567 to 2,233 s each on 4 vCPUs (AMD EPYC, Intel Xeon).", "r²SCAN relaxation of the glass in our DFT code, 6 runs (112 atoms): 344 to 1,344 s each on 16 vCPUs (Intel Xeon).", "levels of the glass in our DFT code, once with HSE06 and twice with dielectric-dependent PBE0, 6 runs (112 atoms): 433 to 582 s each on 16 vCPUs (Intel Xeon).", "melt and quench of the insulator on the channel with PET-MAD, 10 runs (295 atoms): 1,444 to 1,833 s each on 16 vCPUs (AMD EPYC).", "r²SCAN relaxation of the stack in our DFT code, 10 runs (385 atoms): 438 to 1,100 s each on 16 vCPUs (Intel Xeon)."]}